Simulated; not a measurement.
{"formula": "S", "space_group": "P3_221", "property": "spin–orbit splittings at the band edges", "method": {"name": "r²SCAN with spin–orbit coupling", "program": "dft", "known_error": "In our tests on 11 semiconductors with no atom heavier than tellurium, r²SCAN's split-off energies were typically 5% under the measured ones (in Carrier and Wei, arXiv:cond-mat/0403409), while its gaps are usually too narrow, and its spin splittings have had only one test against measurement (Sakano et al., arXiv:1205.3005)."}, "notes": ["The bands, and so the gap, were made self-consistent with spin–orbit coupling, with no atom moved.", "Coordinates of k are in the reciprocal axes of the conventional cell.", "The remaining notes are on the crystal's structure and ground state.", "Another structure of this formula, a measured one (COD 9011362) in space group Fddd, made of separate S₈ molecules, lies 23 meV per atom below the crystal.", "The gap in r²SCAN+rVV10 is typically 20 to 30% too narrow, by our tests."], "structure": {"cell": {"a": 7.526, "c": 4.369}, "sites": [["S", "3a", 0.1132, 0, "2/3"], ["S", "6c", 0.2341, 0.6889, 0.0955]], "relaxed_in": "r²SCAN+rVV10", "starting_structure": "a calculated one from the Materials Project"}, "values": {"r²SCAN_gap_without_the_coupling_eV": 2.15, "r²SCAN_gap_with_the_coupling_eV": 2.12, "valence_top_at": "near k = (0, 0, 0.34)", "conduction_bottom_at": "near k = (0.49, 0, 0.5)", "valence_spin_splitting_meV": 52, "conduction_spin_splitting_meV": 1, "conduction_spin_splitting_coefficient_α_eV_Å": "under 0.05"}, "measured": ["Measured on S (Fddd): band gap 2.6 eV (300 K).", "Measured on S (native sulfur, Fddd): band gap 2.6 eV (approximate).", "Measured on S (Fddd): band gap 2.65 eV (direct)."], "ground_state": {"method": "r²SCAN+rVV10", "program": "dft", "energy_above_hull_meV_per_atom": 23, "magnetic_order": "none"}, "notes_on_the_results": {"notes": ["Without the coupling, neither edge is a threefold level that lies clear of the other bands, so no split-off energy is given.", "Spins at the valence edge: the band's two branches lie 52 meV apart, with their spins along [0 0 1]. The edge is a valley away from the k-points at which time reversal makes them meet, so it has no linear coefficient. Of such points the band comes nearest to the edge at L, 193 meV lower, near which its branches part by 2αk, with α of 0.08 eV Å roughly along [1 1 3] and next to nothing across it.", "Spins at the conduction edge: the band's two branches lie within 1 meV of each other. Near L they have no splitting that is linear in k, or one with a coefficient under 0.05 eV Å."]}, "run_times": {"this_property": ["r²SCAN single point, 2 runs (9 atoms): 4 s (45 k-points) and 10 s (243 k-points) on 4 vCPUs (Intel Xeon).", "r²SCAN single point with band energies, 3 runs (9 atoms, 45 k-points): from 10 s (bands at 18 k-points) to 22 s (bands at 44 k-points) on 4 vCPUs (Intel Xeon), summing to 51 s.", "r²SCAN+SOC single point with band energies (9 atoms, 45 k-points, with a search for the band edges over many further k-points): 44 s on 16 vCPUs (AMD EPYC).", "Together these used 16 vCPU-minutes."]}}